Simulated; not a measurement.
{"formula": "Mn3O4", "space_group": "I4_1/amd", "property": "relaxed structure and ground state", "method": {"name": "r²SCAN+D4", "program": "dft", "in_general": "The crystal is relaxed with density functional theory in a plane-wave PAW code, using r²SCAN+D4, with spin. That is r²SCAN, a meta-GGA functional, with the D4 correction for dispersion forces. DFT starts from a learned potential's guess (PET-MAD or PET-OMat) where that lies near the starting structure, and from the starting structure too where the guess goes far. A few collinear magnetic orders are tried wherever a moment survives, and the relaxation keeps the starting symmetry unless such an order lowers it. All this is at 0 K, for perfectly ordered crystals, without zero-point energy, spin–orbit coupling or a Hubbard U. D4 adds an attraction between pairs of atoms, whose strength goes by their elements, their numbers of neighbours and their estimated charges, and a term for triples. For many elements the pairs' strength can change abruptly with the number of neighbours, which put steps of up to 40 meV per atom in the energies of their measured crystals as we scaled the cells. Such steps turned up with Be, Na, Mg, K, Ca, Cr, Mn, Fe, Co, Ni, Rb, Sr, Tc, Ru, Pd, In, Sn, Cs, Ba, Eu, Re, Os, Tl and Pb, though seldom with some of them. Smaller ones, of up to about 7 meV per atom, also turned up with some of the other elements, most often Mo and W."}, "notes": ["The dispersion term of r²SCAN+D4 can change abruptly with an atom's number of neighbours. As we scaled measured crystals' cells, this put steps of up to 36 meV per atom in the energies of some with Mn. We didn't check this crystal or its elements' references for such a step. One could make its cell and energy wrong."], "structure": {"origin_choice": 2, "cell": {"a": 5.735, "c": 9.442}, "sites": [["Mn", "4a", 0, 0.75, 0.125], ["Mn", "8d", 0, 0, 0.5], ["O", "16h", 0, 0.0267, 0.2566]], "relaxed_in": "r²SCAN+D4", "starting_structure": "a measured one from the Crystallography Open Database", "before_relaxation": {"space_group": "I4_1/amd", "origin_choice": 2, "cell": {"a": 5.769, "c": 9.46}, "sites": [["Mn", "4a", 0, 0.75, 0.125], ["Mn", "8d", 0, 0, 0.5], ["O", "16h", 0, 0.0277, 0.2592]]}}, "values": {"volume_Å3_per_atom": 11.09, "density_g_per_cm3": 4.89, "formation_energy_eV_per_atom": -2.147, "band_gap_eV": 1.19, "least_direct_gap_eV": 1.19, "magnetic_order": "antiferromagnetic", "net_spin_moment_μB_per_formula_unit": 0.0, "largest_atomic_spin_moment_μB": 3.91}, "measured": ["Measured at 295 K: a = 5.769 Å and c = 9.460 Å (Baron et al., American Mineralogist 83, 786, 1998; COD 9001963). The relaxed volume is 1.4% smaller. In the measured cell, the relaxed fractional coordinates put every atom within 0.03 Å of its measured place."], "notes_on_the_results": {"notes": ["Relaxed Mn₃O₄: space group I4_1/amd, 14 atoms in the primitive cell, 11.09 Å³ per atom, 4.89 g/cm³", "Neighbours: Mn1 has 4 O at 2.02 Å [MnO₄ tetrahedron, angles 104 to 112°]. Mn2 has 6 O (4 at 1.92 and 2 at 2.30 Å) [MnO₆ octahedron, uneven bonds, angles 83 to 97°]. O has 4 Mn (2 at 1.92, 1 at 2.02 and 1 at 2.30 Å). The shortest Mn–Mn distance is 2.87 Å.", "Formation energy: −2.147 eV per atom, from antiferromagnetic δ-Mn (space group Im-3m, not its usual form) and O₂ molecules.", "Magnetism: antiferromagnetic, with no net moment. Spins are opposed in all of the Mn2–Mn2 pairs at 2.87 Å and in half at 3.11 Å. The spins form (110) layers 1.0 Å apart, two up and two down. The moments within atomic spheres, whose radii are about 0.4 of each atom's shortest bond and so grow with it, are Mn1 ±3.91; Mn2 ±3.23; O ±0.06 and ±0.03 μB.", "This is the lowest state found from 14 collinear starts. On the structure relaxed from parallel spins, rougher runs with fewer k-points give the states these energies in meV per Mn, by the share of pairs that are opposed: this order (all of Mn2–Mn2 at 2.89 Å, half of Mn1–Mn2 at 3.43 Å and all of Mn1–Mn1 at 3.72 Å), −81; all of Mn2–Mn2 at 2.89 Å, half of Mn1–Mn2 at 3.43 Å and half of Mn1–Mn1 at 3.72 Å, −78; all of Mn2–Mn2 at 2.89 Å, half of Mn1–Mn2 at 3.43 Å and none of Mn1–Mn1 at 3.72 Å, −75; parallel, 0. With each relaxed and with the full k-points, this state lies 87 meV per Mn below parallel spins. The list leaves out further states, from −73 up.", "This order strains the crystal by up to 0.5% and shifts atoms by up to 0.03 Å, which is averaged out in the structure above.", "Band gap (r²SCAN+D4): 1.19 eV, direct, at a point near k = (0.5, 0.5, 0.33). The valence bands are as high at a point near k = (0.43, 0.38, 0.62), to within 0.01 eV. Here k is in the reciprocal axes of the conventional cell."]}, "run_times": {"this_calculation": ["r²SCAN+D4 single point, 18 runs (spin-polarised): from 17 s (14 atoms, 75 k-points) to 87 s (14 atoms, 256 k-points) on 4 vCPUs (Intel Xeon), summing to 15 min.", "r²SCAN+D4 single point, 4 runs (spin-polarised): from 52 s (28 atoms, 36 k-points, light settings) to 98 s (14 atoms, 256 k-points) on 16 vCPUs (Intel Xeon), summing to 5.2 min.", "r²SCAN+D4 relaxation, 4 runs (spin-polarised): from 95 s (14 atoms, 5×5×5 k-mesh, 6 steps) to 13 min (28 atoms, 36 k-points, 17 steps) on 16 vCPUs (Intel Xeon), summing to 20 min.", "r²SCAN+D4 single point with band energies, 3 runs (14 atoms, 256 k-points, spin-polarised): from 42 s (bands at 55 k-points) to 2.1 min (bands at 137 k-points) on 16 vCPUs (Intel Xeon), summing to 4.1 min.", "Together these used 8.8 vCPU-hours."]}}